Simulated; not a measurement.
{"subject": "A step of wet etching: the Si–H bond of SiH(SiH₃)₂–H, attacked in water by OH⁻, with no further water molecules", "context": "The cluster is a free molecule that stands for one site of silicon, with no lattice to hold it. The etchant is met in TMAH, KOH and ammonia baths. Clusters and etchants are crossed systematically, so this needn't be a workable etch, and one step's rate isn't a film's etch rate.", "cluster_smiles": "[SiH3][SiH:1]([SiH3])[H:2]", "etchant_smiles": "[OH-:3]", "numbered_atoms": "1 is the centre, 2 leaves it, and 3 or an atom like it attacks. Protons on N, O, S and halogens are free to move, so the names are of the starting forms.", "total_charge": -1, "method": {"search": "A learned potential (OrbMol-v2), with a correction for the solvent that we fitted to DFT, searched at random for the complexes, intermediates and saddles, with protons passing directly or by way of the other molecules. It kept only paths on which the named etchant breaks the named bond, though a water may bind the centre too, and which leave the cluster's other bonds whole. So an attack by another of the molecules, on another bond or on a capping group may be faster. Most of that search ran on a quicker network that we taught to copy the potential, which then refined the lowest. All structures are closed shells, so no path by way of radicals, or of the solid's own electrons and holes, was searched.", "structures_and_vibrations": "B3LYP-D4 in PySCF, in a C-PCM continuum of water with SMD's radii (but at least 2 Å for metals), then converged the lowest candidates, followed each saddle downhill to both its ends by relaxations in short steps, and gave the vibrations, by differences of its forces. Its basis is def2-SVP on H to F, and def2-TZVP on heavier atoms without the main groups' f functions, with diffuse functions on N, chalcogens and halogens. Every structure, vibration and energy here is from DFT or beyond. ", "energies": "Final energies are single points by PySCF, in the def2-TZVPD basis with density fitting, in SMD's continuum of water at 25 °C, with SMD18's radii for Br and I and at least 2 Å for each metal. Elements past Kr have def2's scalar-relativistic core potentials, and there is no other relativity, no spin–orbit coupling and no counterpoise correction. The second continuum is C-PCM, with 1.2 times the van der Waals radii (1.32 Å for H, and at least 2.4 Å for metals) and no surface tensions. The values in a vacuum are on the same structures. There most ions with two or more negative charges don't bind their last electrons, which only the basis holds in. CCSD(T) is a composite estimate of its basis limit in a vacuum, with ωB97M-V's solvation energy added: Hartree–Fock in quadruple zeta, MP2's correlation extrapolated from triple and quadruple zeta (both by PySCF), and Psi4's DLPNO-CCSD(T) less its local MP2 in triple zeta, with its normal cut-offs, but for a tight one on pairs and looser ones on triples. The bases are jun-cc-pV(n+d)Z for H, B to F and Al to Cl, cc-pwCVnZ for the d block, and aug-cc-pwCVnZ less its highest diffuse shell for the heavier p block, with core potentials from Cu on. The d block's outer cores and the heavier p block's d shells are correlated, and other cores are frozen. On 14 small reactions of ours, the local approximation was 0.014 eV (0.6% of their mean size) from canonical CCSD(T) on average, and at most 0.04 eV (3%), and bound every complex a little too weakly.", "charges_and_bond_orders": "Charges, Wiberg's bond orders (both in intrinsic atomic orbitals) and frontier levels are ωB97M-V's in SMD. Atoms are numbered by their lines in that point's own structure, and angles are in degrees.", "free_energies": "A free energy adds to each method's energy the zero-point and thermal terms of a rigid rotor and harmonic oscillator, with Grimme's free-rotor entropy for soft modes, at 1 mol/L. Each state is the lowest arrangement that was found for it, with no symmetry number or entropy of conformers, so values are for one bond. Changes of conformer and of hydrogen bonds, the moves of protons away from an intermediate's centre or within the reactants' and products' complexes, and a metal's uptake of water are all taken to be fast.", "barriers_and_rates": "The barrier is the largest rise in free energy along the path, from the separate reactants, their complex, or any intermediate that is reached before that rise's top. B3LYP-D4, with estimated thermal terms, judges which minima off the path are so reached. But where such a minimum seemed deep enough to raise the barrier, and its way in lay within about 30 kJ/mol of that top, ωB97M-V at 25 °C settles it for all methods. Every method's barrier is along the path that is lowest by ωB97M-V, which needn't be its own lowest. Rates are Eyring's, with no tunnelling or recrossing. The continuum is that of pure water at 25 °C at every temperature, which is a rough stand-in for a hot or concentrated bath, and its own entropy is counted in the energy. Bringing molecules together costs a gas's entropy here, so a barrier from the separate reactants probably grows too fast with temperature, by roughly 15 kJ/mol in 100 K, and these rates give no reliable activation energy."}, "known_errors": "These calculations missed their check against measurements, in every method. On 31 measured rates of molecules in water, ωB97M-V's barriers are 13 kJ/mol (17%) off on average, which is over a hundredfold in rate. It orders 49 of 53 clearly different pairs of molecules' rates rightly, but its differences are about as far off as the measured ones are large. Against 19 etch rates of Si, Ge and their compounds, each taken as one site's barrier, it's 27 kJ/mol (30%) off, and orders only 16 of 21 clear pairs rightly, so it doesn't predict selectivities. Its 22 activation energies are 30 kJ/mol (51%) too low on average. No molecule tested an oxidation, fluoride's attack on Si, or any bond of Si or Ge but Si–O, and nothing tested HfO₂, ZrO₂, a low-k film or any III–V compound but AlN. For Si–Si and Si–H bonds, ωB97M-V's barriers are 4 kJ/mol (5%) off on average against five etch rates of silicon, in baths with no oxidant. The continuum alone hydrates a small ion too weakly, so with few waters the separate reactants lie too high, by tens of kJ/mol where there are none, and the levels above them are too low. The barrier can still be much higher, with so little water to carry a proton or hydrate the group that leaves. Water's own path also runs in such a bath, so a barrier above water's doesn't mean that this etchant slows the step. In our own tests, three new searches in place of the one, with an earlier and less thorough way of following them up, moved 102 barriers by 4 kJ/mol (6%) on average, 13 of them by over 10, and by at most 26. Converging and vibrating the structures again in a triple-zeta basis on every atom moved 21 smaller cases' barriers by 1.2 kJ/mol (1.4%) on average, and by at most 4. The forces leave out the grid's response. Adding it, on a finer grid, moved 34 structures' free energies by 0.3 kJ/mol on average (0.4% of a typical barrier), and by at most 3.", "separate_reactants": {"about": "The zero of every level is the cluster alone at 1 mol/L, and the etchant together with its waters at 1 mol/L, each in the continuum.", "cluster": {"centre": "Si2", "centre's_charge": 0.2, "centre's_neighbours": [{"atoms": "Si2–H7", "group": "H, which leaves", "length_ang": 1.489, "bond_order": 0.96, "charge": -0.11}, {"atoms": "Si2–Si1", "group": "SiH₃", "length_ang": 2.347, "bond_order": 1.01, "charge": 0.4, "angle_from_the_leaving_atom": 110}, {"atoms": "Si2–Si3", "group": "SiH₃", "length_ang": 2.348, "bond_order": 1.01, "charge": 0.4, "angle_from_the_leaving_atom": 110}, {"atoms": "Si2–H8", "group": "H", "length_ang": 1.489, "bond_order": 0.96, "charge": -0.11, "angle_from_the_leaving_atom": 108}], "highest_filled_eV": -9.796, "lowest_empty_eV": 1.121}, "etchant_with_its_waters": {"molecules": "OH⁻", "highest_filled_eV": -9.125}}, "mechanism": "associative: the centre takes a new group, and the bond breaks afterwards", "lowest_path_found": [{"point": "the reactants' complex", "molecules": "Si₃H₈ + OH⁻", "free_energy_at_25_C_kJ_per_mol": {"ωB97M-V": 18.5, "PBE0-D3(BJ)": 19.3, "r²SCAN-D4": 16.6, "LC-ωPBE-D3(BJ)": 20.5, "CCSD(T)": 19.2, "ωB97M-V in C-PCM": 22.1}, "energy_without_thermal_terms_by_ωB97M-V_kJ_per_mol": -7.6, "centre": "Si2", "centre's_charge": 0.2, "centre's_neighbours": [{"atoms": "Si2–H4", "group": "H, which leaves", "length_ang": 1.49, "bond_order": 0.96, "charge": -0.12}, {"atoms": "Si2–Si1", "group": "SiH₃", "length_ang": 2.347, "bond_order": 1.01, "charge": 0.4, "angle_from_the_leaving_atom": 109}, {"atoms": "Si2–Si3", "group": "SiH₃", "length_ang": 2.347, "bond_order": 1.01, "charge": 0.4, "angle_from_the_leaving_atom": 109}, {"atoms": "Si2–H9", "group": "H", "length_ang": 1.49, "bond_order": 0.96, "charge": -0.11, "angle_from_the_leaving_atom": 108}]}, {"point": "saddle 1", "what": "Between the two ends of its descents, Si2–O5 forms.", "unstable_mode_per_cm": "78i", "that_mode_mostly_changes": ["Si2–O5"], "free_energy_at_25_C_kJ_per_mol": {"ωB97M-V": 27.0, "PBE0-D3(BJ)": 31.0, "r²SCAN-D4": 24.7, "LC-ωPBE-D3(BJ)": 32.2, "CCSD(T)": 30.1, "ωB97M-V in C-PCM": 21.6}, "energy_without_thermal_terms_by_ωB97M-V_kJ_per_mol": -5.1, "centre": "Si2", "centre's_charge": 0.2, "centre's_neighbours": [{"atoms": "Si2–H4", "group": "H, which leaves", "length_ang": 1.487, "bond_order": 0.96, "charge": -0.12}, {"atoms": "Si2–Si1", "group": "SiH₃", "length_ang": 2.343, "bond_order": 1.0, "charge": 0.41, "angle_from_the_leaving_atom": 111}, {"atoms": "Si2–Si3", "group": "SiH₃", "length_ang": 2.348, "bond_order": 1.0, "charge": 0.4, "angle_from_the_leaving_atom": 111}, {"atoms": "Si2–O5", "group": "OH", "length_ang": 3.187, "bond_order": 0, "charge": -1.25, "hydrogen_bonds_accepted": 0, "angle_from_the_leaving_atom": 73}, {"atoms": "Si2–H9", "group": "H", "length_ang": 1.496, "bond_order": 0.94, "charge": -0.14, "angle_from_the_leaving_atom": 106}]}, {"point": "intermediate 1", "what": "an adduct", "molecules": "Si₃H₉O⁻", "free_energy_at_25_C_kJ_per_mol": {"ωB97M-V": -19.5, "PBE0-D3(BJ)": -19.1, "r²SCAN-D4": -21.7, "LC-ωPBE-D3(BJ)": -4.0, "CCSD(T)": -10.7, "ωB97M-V in C-PCM": -51.2}, "energy_without_thermal_terms_by_ωB97M-V_kJ_per_mol": -52.6, "centre": "Si2", "centre's_charge": 0.67, "centre's_neighbours": [{"atoms": "Si2–H4", "group": "H, which leaves", "length_ang": 1.487, "bond_order": 0.9, "charge": -0.18}, {"atoms": "Si2–Si1", "group": "SiH₃", "length_ang": 2.784, "bond_order": 0.53, "charge": -0.03, "angle_from_the_leaving_atom": 82}, {"atoms": "Si2–Si3", "group": "SiH₃", "length_ang": 2.331, "bond_order": 0.97, "charge": 0.3, "angle_from_the_leaving_atom": 119}, {"atoms": "Si2–O5", "group": "OH", "length_ang": 1.759, "bond_order": 0.52, "charge": -0.98, "hydrogen_bonds_accepted": 0, "angle_from_the_leaving_atom": 94}, {"atoms": "Si2–H9", "group": "H", "length_ang": 1.492, "bond_order": 0.88, "charge": -0.19, "angle_from_the_leaving_atom": 118}]}, {"point": "saddle 2", "what": "Between the two ends of its descents, Si2–H4 breaks and H13 moves from O5 to H4.", "unstable_mode_per_cm": "290i", "that_mode_mostly_changes": ["Si2–H4", "H4–H13"], "free_energy_at_25_C_kJ_per_mol": {"ωB97M-V": 21.1, "PBE0-D3(BJ)": 21.2, "r²SCAN-D4": 16.1, "LC-ωPBE-D3(BJ)": 28.9, "CCSD(T)": 29.9, "ωB97M-V in C-PCM": -12.6}, "energy_without_thermal_terms_by_ωB97M-V_kJ_per_mol": -10.7, "centre": "Si2", "centre's_charge": 0.64, "centre's_neighbours": [{"atoms": "Si2–H4", "group": "H, which leaves", "length_ang": 2.488, "bond_order": 0.15, "charge": -0.66}, {"atoms": "Si2–Si1", "group": "SiH₃", "length_ang": 2.345, "bond_order": 0.96, "charge": 0.33, "angle_from_the_leaving_atom": 78}, {"atoms": "Si2–Si3", "group": "SiH₃", "length_ang": 2.344, "bond_order": 0.96, "charge": 0.33, "angle_from_the_leaving_atom": 77}, {"atoms": "Si2–O5", "group": "OH", "length_ang": 1.683, "bond_order": 0.71, "charge": -0.95, "hydrogen_bonds_accepted": 0, "angle_from_the_leaving_atom": 68}, {"atoms": "Si2–H9", "group": "H", "length_ang": 1.5, "bond_order": 0.87, "charge": -0.18, "angle_from_the_leaving_atom": 169}], "other_changing_bonds": [{"atoms": "H4–H13", "length_ang": 1.627, "bond_order": 0.12}]}, {"point": "the products' complex", "molecules": "Si₃H₇O⁻ + H₂", "free_energy_at_25_C_kJ_per_mol": {"ωB97M-V": -75.1, "PBE0-D3(BJ)": -70.3, "r²SCAN-D4": -85.4, "LC-ωPBE-D3(BJ)": -66.9, "CCSD(T)": -75.5, "ωB97M-V in C-PCM": -96.7}, "energy_without_thermal_terms_by_ωB97M-V_kJ_per_mol": -86.9, "centre": "Si2", "centre's_charge": 0.78, "centre's_neighbours": [{"atoms": "Si2–H4", "group": "H₂, which leaves", "length_ang": 3.726, "bond_order": 0, "charge": -0.0}, {"atoms": "Si2–Si1", "group": "SiH₃", "length_ang": 2.371, "bond_order": 0.9, "charge": 0.27}, {"atoms": "Si2–Si3", "group": "SiH₃", "length_ang": 2.37, "bond_order": 0.9, "charge": 0.27}, {"atoms": "Si2–O5", "group": "O", "length_ang": 1.596, "bond_order": 1.02, "charge": -1.23, "hydrogen_bonds_accepted": 0}, {"atoms": "Si2–H9", "group": "H", "length_ang": 1.511, "bond_order": 0.83, "charge": -0.23}]}], "barrier": {"at_25_C_kJ_per_mol": {"ωB97M-V": 40.6, "PBE0-D3(BJ)": 40.3, "r²SCAN-D4": 37.7, "LC-ωPBE-D3(BJ)": 32.9, "CCSD(T)": 40.6, "ωB97M-V in C-PCM": 38.6}, "range_over_the_methods_kJ_per_mol": 7.7, "that_range_as_percent_of_ωB97M-V's_barrier": 19, "by_ωB97M-V_it_runs": "from intermediate 1 to saddle 2", "its_parts_by_ωB97M-V_kJ_per_mol": {"energy_in_a_vacuum": 64.5, "the_continuum": -22.6, "zero_point_energy": -5.2, "thermal_enthalpy": -3.3, "minus_T_times_entropy": 7.2}, "the_same_rise_by_the_structures'_B3LYP-D4_kJ_per_mol": 43.8}, "rates": [{"celsius": 25, "barrier_by_ωB97M-V_kJ_per_mol": 40.6, "log10_of_the_rate_per_second_with_1_mol_per_L_of_etchant": {"ωB97M-V": 5.7, "PBE0-D3(BJ)": 5.7, "r²SCAN-D4": 6.2, "LC-ωPBE-D3(BJ)": 7.0, "CCSD(T)": 5.7, "ωB97M-V in C-PCM": 6.0}}, {"celsius": 80, "barrier_by_ωB97M-V_kJ_per_mol": 41.7, "log10_of_the_rate_per_second_with_1_mol_per_L_of_etchant": {"ωB97M-V": 6.7, "PBE0-D3(BJ)": 6.7, "r²SCAN-D4": 7.1, "LC-ωPBE-D3(BJ)": 7.3, "CCSD(T)": 6.7, "ωB97M-V in C-PCM": 7.0}}], "net_reaction": {"about": "That bond's reaction with the neutral reagent, between separate molecules in the continuum with no explicit water, each at 1 mol/L but for water, which is pure. Against eight measured equilibria, ωB97M-V's net reactions are 28 kJ/mol (109%) too favourable for the four in which HF replaces a borate's OH, and 6 (47%) off on average for the rest.", "smiles": "O + [SiH3][SiH2][SiH3] >> O[SiH]([SiH3])[SiH3] + [H][H]", "free_energy_at_25_C_kJ_per_mol": {"ωB97M-V": -41.3, "PBE0-D3(BJ)": -34.7, "r²SCAN-D4": -45.9, "LC-ωPBE-D3(BJ)": -37.4, "CCSD(T)": -39.3, "ωB97M-V in C-PCM": -48.6}, "energy_without_thermal_terms_by_ωB97M-V_kJ_per_mol": -28.4}, "other_saddles_or_held_points": {"about": "These are the structures' own B3LYP-D4 energies, with no thermal terms, above the reactants' complex. None is on the paths above.", "list": [{"between": ["intermediate 1", "an intermediate with the bond broken and a new group on the centre"], "is_a_saddle": false, "energy_kJ_per_mol": 35.3, "changing_bonds_ang": ["Si–H 3.42"]}, {"between": ["the products' complex", "an intermediate with the bond broken and a new group on the centre"], "is_a_saddle": true, "energy_kJ_per_mol": 41.7, "changing_bonds_ang": ["H–H 3.56"]}]}, "starts_in_the_search": 16316, "series": ["Si–H, with H or SiH₃ on the centre, in which what changes is the number of SiH₃ groups on the centre", "MH–H with two M′H₃ groups, in which what changes is the elements M and M′", "SiH(SiH₃)₂–H with each etchant"], "structures_ang": {"the separate cluster": ["Si 0.111 -1.782 0.814", "Si -0.860 0.305 0.353", "Si 0.521 1.559 -1.073", "H 0.327 -2.533 -0.451", "H 1.427 -1.596 1.481", "H -0.759 -2.597 1.703", "H -2.189 0.105 -0.289", "H -1.071 1.049 1.626", "H -0.070 2.893 -1.359", "H 0.709 0.839 -2.360", "H 1.854 1.757 -0.445"], "the reactants' complex": ["Si -1.431 -0.197 -1.249", "Si -1.021 -0.135 1.061", "Si 1.227 0.301 1.577", "H -1.410 -1.443 1.659", "O 2.247 0.397 -2.288", "H -2.856 -0.538 -1.506", "H -0.579 -1.225 -1.901", "H -1.145 1.125 -1.864", "H -1.876 0.917 1.680", "H 1.410 0.344 3.054", "H 2.103 -0.766 1.030", "H 1.649 1.609 1.014", "H 1.683 -0.389 -2.269"], "saddle 1": ["Si 1.020 1.763 0.156", "Si 0.848 -0.485 -0.479", "Si -1.378 -1.138 -0.844", "H 1.499 -1.376 0.518", "O -0.659 -0.072 2.298", "H 1.771 1.930 1.427", "H -0.317 2.396 0.294", "H 1.758 2.538 -0.886", "H 1.603 -0.684 -1.755", "H -1.541 -1.680 -2.224", "H -2.305 0.017 -0.714", "H -1.807 -2.203 0.099", "H -0.494 -1.006 2.111"], "intermediate 1": ["Si -0.787 -0.002 1.870", "Si -0.628 0.306 -0.892", "Si 1.601 -0.232 -0.473", "H -1.108 1.675 -0.568", "O -0.668 0.585 -2.628", "H -0.677 -1.394 2.475", "H -2.187 0.365 2.342", "H 0.029 0.783 2.888", "H -1.609 -0.816 -0.812", "H 1.715 -1.537 0.240", "H 2.237 0.802 0.394", "H 2.496 -0.350 -1.674", "H -0.415 -0.184 -3.162"], "saddle 2": ["Si -0.503 -1.014 -1.657", "Si 0.681 0.506 -0.322", "Si 0.538 -0.162 1.920", "H -1.680 1.015 0.275", "O 0.305 2.123 -0.596", "H 0.395 -1.950 -2.405", "H -1.414 -1.861 -0.840", "H -1.322 -0.312 -2.685", "H 2.121 0.483 -0.740", "H 1.797 -0.802 2.418", "H -0.550 -1.156 2.121", "H 0.280 0.998 2.818", "H -0.650 2.131 -0.308"], "the products' complex": ["Si 0.079 -1.369 -0.938", "Si -0.940 0.090 0.628", "Si -0.560 2.245 -0.281", "H 2.065 -1.732 1.866", "O -0.457 -0.088 2.139", "H -0.578 -1.269 -2.277", "H 1.524 -1.069 -1.155", "H 0.005 -2.806 -0.536", "H -2.416 -0.140 0.405", "H 0.894 2.579 -0.336", "H -1.207 3.336 0.509", "H -1.077 2.369 -1.678", "H 2.668 -2.147 1.654"]}, "run_times": ["search by a learned potential (OrbMol-v2) plus a model of solvation, 3 runs (11 to 13 atoms): 17 to 1,194 s each on 16 vCPUs (AMD EPYC, Intel Xeon).", "convergence of saddles, with the descents to their ends, by B3LYP-D4 in C-PCM water, in PySCF, 4 runs (13 atoms): 193 to 379 s each on 4 vCPUs (AMD EPYC, Intel Xeon).", "relaxation of the lowest candidates by B3LYP-D4 in C-PCM water, in PySCF, 8 runs (2 to 13 atoms): 12 to 222 s each on 4 vCPUs (AMD EPYC).", "vibrations by B3LYP-D4 in C-PCM water, in PySCF, 10 runs (2 to 13 atoms): 4 to 287 s each on 4 vCPUs (AMD EPYC, Intel Xeon).", "def2-TZVPD single points in PySCF, in four functionals in SMD water, and in ωB97M-V also in C-PCM and a vacuum, 12 runs (2 to 13 atoms): 5 to 161 s each on 4 vCPUs (AMD EPYC, Intel Xeon).", "search by a learned potential (OrbMol-v2) plus a model of solvation, 3 runs (2 to 3 atoms): 10 to 15 s each on 4 vCPUs (AMD EPYC)."]}